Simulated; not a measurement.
{"formula": "Bi2O2Se", "space_group": "C2/c", "property": "point defect", "of": {"defect": "N on O's site"}, "method": {"name": "HSE06 supercell at one k-point, with the atoms held where r²SCAN+rVV10 left them after a search in PBEsol, and corrected for its size", "program": "VASP 6.6.1, with our DFT code for the band gap and the permittivities, and pydefect 0.10.1 for the correction"}, "notes": ["Charges from +3 to −1 were calculated, in a supercell of 50 atoms whose images lie 9.7 Å apart. There, at one mean-value k-point, away from Γ, VASP relaxed 17 defect structures with PBEsol, and then, with r²SCAN+rVV10, the best at each charge that the defect held. A relaxation stops, often at its first step in the second functional, once it is predicted to gain under 4 meV more in the first or 8 meV in the second, and that gain is counted. One that runs out of steps may have up to 50 meV left. The size correction (after Kumagai and Oba) uses a static permittivity of 26 to 99 by axis.", "Only the nearest neighbours are listed, so longer bonds may be left out.", "The remaining notes are on the crystal's structure and ground state.", "Without spin–orbit coupling, the gap in r²SCAN+rVV10 of a compound of Pb, Bi or Po can be far wider than the real one, as it is in PbTe and Bi₂Te₃.", "With spin–orbit coupling a gap in r²SCAN+rVV10 is usually too narrow, so it needn't be nearer the real one than the gap without."], "caution": "Some of these results are doubtful; see the notes after them.", "structure": {"cell": {"a": 9.985, "b": 6.789, "c": 6.963, "beta": 123.51}, "sites": [["Bi", "8f", 0.1355, 0.1845, 0.1679], ["O", "8f", 0.1146, 0.0965, 0.4808], ["Se", "4e", 0, 0.576, 0.25]], "relaxed_in": "r²SCAN+rVV10", "starting_structure": "a calculated one from the Alexandria database"}, "values": {"host_band_gap_eV": 1.61, "stable_charges": [3, 1, -1], "transition_levels": [{"charges": "+3/+1", "above_valence_band_eV": 0.71, "below_conduction_band_eV": 0.9}, {"charges": "+1/-1", "above_valence_band_eV": 0.89, "below_conduction_band_eV": 0.72}]}, "ground_state": {"method": "r²SCAN+rVV10", "program": "our DFT code", "energy_above_hull_meV_per_atom": 127, "magnetic_order": "none"}, "repeats": [{"of": "the study of a defect in HSE06", "report": ["Our DFT code repeated one HSE06 run for each charge that counts, on the structure that was picked from VASP's runs, with its own PAW files. Counting from the valence-band top, it has (+3/+1) at 0.70 eV (0.71 eV); (+1/−1) at 0.87 eV (0.89 eV). VASP's values are in brackets. The gap, the step from the supercell's k-point to the true valence-band top and the permittivity weren't repeated. Our DFT code's orbitals weren't examined, so VASP's runs decide which states count."], "run_times": {"this_calculation": ["Our DFT code, HSE06 single point, 6 runs (50 atoms, 1 k-point): from 70 s (charged cell) to 2.4 min (spin-polarised, charged cell) on 16 vCPUs (Intel Xeon), summing to 11 min.", "pydefect, finite-size charge corrections, 4 runs: 2 s each on 4 vCPUs (AMD EPYC), summing to 8 s.", "Our DFT code, r²SCAN+rVV10 single point with band energies (10 atoms, 100 k-points, bands at 26 k-points): 17 s on 4 vCPUs (Intel Xeon).", "Together these used 2.9 vCPU-hours."]}}], "notes_on_the_results": {"notes": ["VASP then ran HSE06 on six of the defect's structures and on the perfect cell, with the atoms held. Those are the states that were stable in r²SCAN or might become so, and the hybrid hasn't tested any other charge. The valence-band top is the perfect cell's highest level, moved by r²SCAN's step from its k-point to the true top, and the gap of 1.6 eV is HSE06's by our DFT code. These values leave out spin–orbit coupling, which narrows the ground state's gap by 0.18 eV.", "As the Fermi level rises through the gap, the defect's charge goes from +3 to +1, then −1. (+3/+1) lies 0.71 eV above the valence-band top and 0.90 eV below the conduction-band bottom. It takes more than one electron at once (negative U), and there the charge +2 lies 0.15 eV higher. (+1/−1) lies 0.89 eV above the valence-band top and 0.72 eV below the conduction-band bottom. It takes more than one electron at once (negative U), and there the charge 0 lies 0.36 eV higher.", "Counting from the valence-band top, the study from r²SCAN+rVV10's energies, in the same gap, has (+3/+1) at 0.62 eV; (+1/−1) at 0.78 eV.", "At a charge of −1, it has 4 Bi at 2.21 to 2.59 Å, where O had 4 Bi at 2.19 to 2.77 Å. At a charge of +1, it has 1 Se at 1.92 Å and 2 Bi at 2.34 to 2.42 Å, where O had 3 Bi at 2.19 to 2.38 Å (of which 1 Bi is now 3.95 Å away), and lies 1.4 Å off the site. At a charge of +3, it has 1 Se at 1.80 Å and 1 Bi at 2.39 Å, where O had 3 Bi at 2.19 to 2.38 Å (of which 2 Bi are now 2.53 to 3.88 Å away), and lies 1.4 Å off the site, and 2 Se atoms have moved 0.7 to 0.8 Å off their sites, and two Se have formed a bond of 2.54 Å.", "At a charge of +3 at least one starting structure didn't settle, or rearranged the whole cell, and is left out. Not every starting structure settled in the search for a distortion that traps a hole at a charge of −1, so a lower state at a charge of 0 may have been missed.", "The remaining notes are on the crystal's structure and ground state.", "The crystal lies 127 meV per atom above another structure of this formula, one from the Materials Project in space group I4/mmm."], "on_the_method": {"known_error": "Only two deep acceptors' levels were checked, which were 0.06 and 0.13 eV deeper than measured."}}, "run_times": {"this_property": ["Our DFT code, r²SCAN single point, 2 runs (10 atoms): 6 s (48 k-points) and 16 s (6×6×6 k-mesh) on 4 vCPUs (AMD EPYC).", "Our DFT code, r²SCAN single point with band energies, 3 runs (10 atoms, 48 k-points): from 7 s (bands at 48 k-points) to 12 s (bands at 98 k-points) on 4 vCPUs (AMD EPYC), summing to 26 s.", "Our DFT code, HSE06 single point with band energies (10 atoms, 80 k-points, bands at 8 k-points): 2.4 min on 16 vCPUs (AMD EPYC).", "Our DFT code, r²SCAN single point with band energies (10 atoms, 100 k-points, bands at 4 k-points): 19 s on 4 vCPUs (AMD EPYC).", "Our DFT code, r²SCAN DFPT Γ-point phonons, permittivity and Born charges with their ground state (10 atoms, 80 k-points, further k-points of its own for the field's response): 72 s on 16 vCPUs (AMD EPYC).", "pydefect, finite-size charge corrections, 25 runs: 2 to 5 s each on 4 vCPUs, summing to 58 s.", "Its runs, timed or not, include those on the perfect crystal, and the semilocal search for the defect's structures."]}}